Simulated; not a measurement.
{"material": "R-3m Pt₃Te₄(0001) on P6₃/mcm Zr₅Al₃C(0001)", "family": "joints between two conductors", "design": {"substrate": "Zr5Al3C", "film": "Pt3Te4", "fit": 1}, "method": "One abrupt interface between two stoichiometric slabs in vacuum, at 0 K, with the film strained to the substrate. Indices are on the axes of each space group's standard setting. Each crystal was relaxed beforehand in r²SCAN+rVV10 in VASP. The learned potential PET-MAD ranked its faces and endings, and with D3 chose the arrangement, and but for magnetic metals and some other magnets set the film's thinning and inner displacements and each slab's far face, which DFT holds as they are. r²SCAN+rVV10 in our DFT code (PAW, 480 eV, dipole correction) relaxed up to 6 Å on each side of the interface, and the same atoms of each slab alone, for up to three pairs of endings. The values are those of the pair with the highest work of separation less the cost of its two cuts, which is the potential's less what the bare slabs gain in DFT. That pair's bare substrate is then looked up in a table, made once beforehand, of the slabs that this library's calculations relaxed for the same cut of that face. The lowest in the same cell and on the same k-mesh is taken, unless one on another mesh, or in a smaller cell that tiles this one, is clearly lower. Any with more paired anions is passed over. The table's slab is run as it stands, in this cell and on this k-mesh, and here it's 0.54 J/m² lower than the search's own. So the work of separation, the substrate's bare levels and the contact potential are that slab's. The bare film is the search's own, and may not be its lowest.", "check_against_measurements": {"summary": "The works were compared with published values for 30 pairs. The 6 pairs of solid elements, whose values rest on estimated surface energies, were 0.27 J/m² off (root mean square), but the 24 of a metal on a carbide, nitride or boride, mostly measured as liquid drops and then raised by 28% (the median by which the solid metals' calculated surface energies exceed their liquids' measured surface tensions), were 1.3 J/m² too high on average, and their differences hardly beat predicting none (1.15 against 1.26 J/m²). The work functions of 41 faces, nearly all of elements, were 0.31 eV off, and 0.11 eV too low on average. Works between other compounds, and the distance, are unchecked. About a fifth of the library was added after this comparison: most of its magnets, ordered alloys and semimetals, every crystal of over 24 atoms, and those with Pr, Nd or a noble gas.", "properties": {"work of separation": {"bar": "missed, with an error in a change of 1.18 J/m², against a bar of 0.45 and 1.44 for predicting no change", "least_change_taken_as_resolved": "1.45 J/m²"}, "contact potential": {"bar": "missed, with an error in a change of 0.41 eV, against a bar of 0.30 and 0.82 for predicting no change", "least_change_taken_as_resolved": "0.45 eV"}}}, "warnings": ["Nothing tests how far the two crystals would react in time, or whether this interface could be grown. Other faces, endings or oxygen contents can give very different values."], "caution": "Some of these results are doubtful; see the notes after them.", "substrate": {"formula": "Zr5Al3C", "space_group": "P6_3/mcm", "lattice_lengths_A": [8.297, 8.297, 5.617], "face": "(0001)", "cells_in_the_ending": 1, "outer_planes_before_relaxing": "Zr₂C, Zr₃Al₃ at 1.4 Å, Zr₂C at 2.8 Å", "on_the_relaxed_bare_face": "each element's outermost atom lies at a depth of 0.0 Å for Zr, 0.4 Å for C and 1.2 Å for Al", "bare_work_function_eV": 3.22}, "film": {"formula": "Pt3Te4", "space_group": "R-3m", "lattice_lengths_A": [3.997, 3.997, 36.232], "face": "(0001)", "cells_in_the_ending": 1, "outer_planes_before_relaxing": "Te, Pt at 1.2 Å, Pt at 2.7 Å", "on_the_relaxed_bare_face": "each element's outermost atom lies at a depth of 0.0 Å for Te and 1.1 Å for Pt", "note": "The lattice lengths are the unstrained crystal's, and the bare levels the strained film's.", "bare_work_function_eV": 4.84}, "fit": "4 cells of Pt₃Te₄(0001) on 1 of Zr₅Al₃C(0001), with [11-20] along [11-20], in 59.6 Å² and 73 atoms; the film is strained by +3.8% and +3.8% in the plane and −4.8% along its normal", "values": {"work_of_separation_J_per_m2": 1.78, "shortest_distance_across_A": 2.73, "contact_potential_eV": 1.62}, "standard_errors": {}, "definitions": {"work_of_separation_J_per_m2": "The energy to part the interface into two relaxed slabs, with the film still strained.", "shortest_distance_across_A": "The shortest distance between an atom of the substrate and one of the film.", "contact_potential_eV": "The film's work function less the substrate's, on the bare faces that join."}, "search": ["the learned potential PET-MAD, with D3's dispersion, relaxed 32 placings of 4 pairs of endings, and has a work of separation of 2.35 J/m² for this one, against its own bare slabs", "Zr₅Al₃C ends, before relaxing and in one cell of its face, in Zr₂C, Zr₃Al₃ at 1.4 Å, Zr₂C at 2.8 Å", "Pt₃Te₄ ends, before relaxing and in one cell of its face, in Te, Pt at 1.2 Å, Pt at 2.7 Å"], "other_endings": ["with Pt₃Te₄ ending in Te, Pt at 1.4 Å, Te at 2.8 Å, the search's own cells rank 0.29 J/m² behind in the same DFT, and that pair was taken no further", "with Zr₅Al₃C ending in Zr₃Al₃, Zr₂C at 1.4 Å, Zr₃Al₃ at 2.8 Å, the search's own cells rank 0.62 J/m² behind in the same DFT, and that pair was taken no further"], "bonding": "shortest distance across 2.73 Å (Pt–Zr, the film's atom first); contacts within 1.17 times their covalent radii and 0.7 Å of both atoms' shortest: Pt–Zr 6.7 per nm² at 2.73–3.32 Å, Te–Zr 18.5 per nm² at 2.74–3.22 Å, Te–Al 1.7 per nm² at 2.94 Å", "structure": {"cell_A": [[8.297, 0.0, 0.0], [-4.148, 7.185, 0.0], [0.0, 0.0, 36.0]], "symbols": "Zr Zr Zr Al Al Al Zr Zr C Zr Zr Zr Al Al Al Zr Zr C Zr Zr Zr Al Al Al Zr Zr C Zr Zr Zr Al Al Al Zr Zr C Zr Zr Zr Al Al Al Zr Zr C Te Pt Te Te Pt Pt Te Te Pt Te Te Pt Pt Te Te Pt Te Te Pt Pt Te Te Pt Te Te Pt Pt Te", "substrate_atoms": 45, "positions_from_the_learned_potential_A": [[-3.19, 5.54, 6.66], [6.39, 0.0, 6.66], [0.96, 1.66, 6.66], [-1.65, 2.86, 6.54], [-0.84, 7.18, 6.52], [2.5, 4.32, 6.54], [0.0, 4.79, 7.69], [4.15, 2.39, 7.69], [0.0, 0.0, 7.8], [-0.93, 1.61, 9.33], [1.86, 0.0, 9.32], [3.22, 5.58, 9.33], [5.84, 4.25, 9.19], [4.91, 0.0, 9.2], [1.7, 2.94, 9.19], [4.15, 2.4, 10.7], [-0.0, 4.79, 10.7], [0.0, 0.0, 10.69], [-3.22, 5.58, 12.11], [2.29, 7.19, 12.11], [0.93, 1.61, 12.11], [-1.66, 2.88, 12.11], [-0.82, 7.19, 12.11], [2.49, 4.31, 12.11], [-0.0, 4.79, 13.51], [4.15, 2.4, 13.51], [0.0, 0.0, 13.51], [7.36, 1.6, 14.89], [1.86, 0.01, 14.92], [3.19, 5.57, 14.91], [5.83, 4.26, 14.9], [4.93, 0.02, 14.93], [1.66, 2.92, 14.93], [4.07, 2.37, 16.39], [0.04, 4.88, 16.38], [4.11, 7.17, 16.46], [5.19, 5.36, 17.55], [6.21, 0.05, 17.73], [0.97, 1.79, 17.65], [-1.68, 2.91, 17.38], [3.34, 0.02, 17.77], [2.46, 4.3, 17.73], [-0.37, 4.53, 19.49], [4.52, 2.75, 19.4], [4.15, 7.12, 17.95], [1.58, 5.83, 29.48], [-0.49, 4.63, 28.16], [1.58, 3.44, 26.85], [1.61, 5.79, 24.29], [-0.45, 4.68, 23.09], [-0.53, 6.89, 21.56], [1.7, 5.96, 20.55], [-2.57, 5.83, 29.48], [3.65, 4.63, 28.16], [5.73, 3.44, 26.85], [-2.49, 5.91, 24.23], [3.75, 4.65, 23.18], [3.67, 7.01, 21.81], [-2.88, 5.53, 20.44], [3.66, 2.24, 29.48], [1.58, 1.04, 28.16], [-0.49, 7.03, 26.85], [3.66, 2.22, 24.15], [1.57, 1.09, 22.99], [1.61, 3.64, 21.73], [2.24, 1.59, 20.3], [-0.49, 2.24, 29.48], [5.73, 1.04, 28.16], [3.65, 7.03, 26.85], [-0.54, 2.24, 24.09], [5.68, 0.96, 23.07], [5.76, 3.36, 21.8], [7.18, 1.83, 20.08]], "relaxed_positions_A": [[-3.19, 5.54, 6.66], [6.39, 0.0, 6.66], [0.96, 1.66, 6.66], [-1.65, 2.86, 6.54], [-0.84, 7.18, 6.52], [2.5, 4.32, 6.54], [0.0, 4.79, 7.69], [4.15, 2.39, 7.69], [0.0, 0.0, 7.8], [-0.93, 1.61, 9.33], [1.86, 0.0, 9.32], [3.22, 5.58, 9.33], [5.84, 4.25, 9.19], [4.91, 0.0, 9.2], [1.7, 2.94, 9.19], [4.15, 2.4, 10.7], [-0.0, 4.79, 10.7], [0.0, 0.0, 10.69], [-3.22, 5.58, 12.11], [2.29, 7.19, 12.11], [0.93, 1.61, 12.11], [-1.66, 2.88, 12.11], [-0.82, 7.19, 12.11], [2.49, 4.31, 12.11], [0.0, 4.79, 13.51], [4.15, 2.4, 13.51], [0.0, 0.0, 13.51], [7.36, 1.6, 14.9], [1.87, 0.01, 14.91], [3.2, 5.56, 14.89], [5.84, 4.25, 14.93], [4.94, 0.0, 14.89], [1.66, 2.94, 14.98], [4.07, 2.29, 16.45], [0.02, 4.92, 16.49], [4.13, 7.17, 16.43], [5.18, 5.34, 17.52], [6.23, 0.04, 17.7], [0.97, 1.78, 17.69], [-1.69, 2.94, 17.44], [3.34, 0.01, 17.94], [2.45, 4.27, 17.74], [-0.41, 4.54, 19.64], [4.5, 2.7, 19.49], [4.17, 7.11, 17.91], [1.57, 5.83, 29.53], [-0.51, 4.63, 28.21], [1.56, 3.44, 26.91], [1.67, 5.82, 24.38], [-0.42, 4.71, 23.14], [-0.44, 6.96, 21.67], [1.72, 5.97, 20.65], [-2.58, 5.83, 29.53], [3.64, 4.63, 28.21], [5.71, 3.44, 26.91], [-2.44, 5.93, 24.27], [3.77, 4.66, 23.26], [3.7, 7.02, 21.91], [-3.0, 5.46, 20.42], [3.64, 2.24, 29.53], [1.57, 1.04, 28.21], [-0.51, 7.03, 26.91], [3.72, 2.25, 24.23], [1.63, 1.1, 23.05], [1.62, 3.62, 21.75], [2.21, 1.52, 20.39], [-0.51, 2.24, 29.53], [5.71, 1.04, 28.21], [3.64, 7.03, 26.91], [-0.44, 2.3, 24.15], [5.77, 1.02, 23.19], [5.72, 3.34, 21.85], [7.17, 1.81, 20.09]], "largest_force_eV_per_A": 0.055}, "notes_on_the_results": {"warnings": ["The joined cell has rearranged, moving an atom of C in Zr₅Al₃C by 1.2 Å and an atom of Te in Pt₃Te₄ by 1.6 Å, and another search could end elsewhere.", "Alone, the slab of Zr₅Al₃C has rearranged, moving an atom of C by 2.4 Å. Its bare levels are that slab's, and the work is measured against it.", "The method joins the film to the table's slab again only where under 0.5 J/m² of work is left, so this joined cell is the search's own, and may not be the lowest. A lower one would have a higher work, and could have another line-up and dipole.", "The comparison with measurements had each search's own bare slabs and joined cell, so it doesn't test a work that is found this way."]}, "run_times": ["structure search with the learned potential PET-MAD and D3 (73 atoms): 129 s on 16 vCPUs (Intel Xeon).", "r²SCAN+rVV10 relaxation of a slab in our DFT code, 7 runs (28 to 73 atoms): 29 to 147 s each on 16 vCPUs (Intel Xeon).", "r²SCAN+rVV10 single point of a slab in our DFT code, 7 runs (28 to 73 atoms): 37 to 332 s each on 16 vCPUs (AMD EPYC, Intel Xeon).", "r²SCAN+rVV10 single point of the table's slab in our DFT code (45 atoms): 67 s on 16 vCPUs (AMD EPYC)."]}